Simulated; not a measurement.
{"formula": "Cs2SrH2F2", "space_group": "I4/mmm", "property": "relaxed structure and formation energy", "method": {"name": "r²SCAN+rVV10", "program": "dft"}, "notes": ["A learned potential took the relaxation's first steps, and DFT finished it. No distortion of lower symmetry was looked for, except any that an order of spins or orbitals brings, so the crystal may be unstable against one.", "The hull is built from a list of measured and predicted phases of these elements, in the same method. Most of those were relaxed by a learned potential and then loosely by DFT, which in a few left the potential's cell as it was.", "The formation energy leaves out zero-point energy, which matters with so much hydrogen.", "Our list of phases has no other structure of this formula, so none was compared.", "The gap in r²SCAN+rVV10 is typically 20 to 30% too narrow, by our tests."], "structure": {"cell": {"a": 4.691, "c": 15.056}, "sites": [["Cs", "4e", 0, 0, 0.3479], ["Sr", "2a", 0, 0, 0], ["H", "4c", 0, 0.5, 0], ["F", "4e", 0, 0, 0.1583]], "relaxed_in": "r²SCAN+rVV10", "before_relaxation": {"source": "a calculated one from the Alexandria database", "space_group": "I4/mmm", "cell": {"a": 4.805, "c": 15.234}, "sites": [["Cs", "4e", 0, 0, 0.3489], ["Sr", "2a", 0, 0, 0], ["H", "4c", 0, 0.5, 0], ["F", "4e", 0, 0, 0.1583]]}}, "values": {"formation_energy_eV_per_atom": -1.941, "energy_above_hull_meV_per_atom": 66, "cohesive_energy_eV_per_atom": 3.36, "band_gap_eV": 3.91, "gap_is_direct": false, "least_direct_gap_eV": 4.11, "density_g_per_cm3": 3.94, "volume_Å3_per_atom": 23.66, "magnetic_order": "none", "dimensions_of_bonding": 3, "is_polar": false, "nearest_neighbours_Å": {"Sr–H": 2.35, "Sr–F": 2.38, "Cs–F": 2.85}, "neighbours": {"Cs": "5 F (1 at 2.85 and 4 at 3.32 Å) and 4 H at 3.28 Å", "Sr": "4 H at 2.35 Å and 2 F at 2.38 Å (F–Sr–F 180°) [SrH₄F₂ octahedron]", "H": "2 Sr at 2.35 Å (180° apart) and 4 Cs at 3.28 Å", "F": "1 Sr at 2.38 Å and 5 Cs (1 at 2.85 and 4 at 3.32 Å)"}, "lowest_mixture_of_other_formulas": [{"formula": "CsH", "space_group": "Pm-3m", "share_of_atoms": 0.571, "formation_energy_eV_per_atom": -0.3, "structure_is_from": "the Materials Project"}, {"formula": "SrF2", "space_group": "Fm-3m", "share_of_atoms": 0.429, "formation_energy_eV_per_atom": -4.284, "structure_is_from": "the Materials Project"}], "energy_above_that_mixture_meV_per_atom": 66}, "notes_on_the_results": {"notes": ["Through its 4 H and 2 F, Sr shares corners with 4 Sr (Sr–H–Sr 180°). That count leaves out Cs.", "The formation energy is relative to bcc Cs, fcc Sr (ferromagnetic in r²SCAN+rVV10, unlike the real metal; the moments lower that metal by about 8 meV per Sr atom), H₂ molecules and F₂ molecules.", "The CsH in the mixture lies 7 meV per atom below a measured form, which is in space group Fm-3m (COD 9008622).", "No moments survive from a start with parallel spins.", "The band gap is indirect, from the zone-boundary point k = (0.5, 0.5, 0) to the zone-boundary point k = (0, 0, 1). The least direct gap lies at the zone-boundary point k = (0.5, 0.5, 0). Here k is in the reciprocal axes of the conventional cell."], "on_the_method": {"known_error": "On compounds with a large volume per atom in our tests, it missed measured formation enthalpies by 0.06 eV per atom and volumes by 1.7% on average. Its competing phases and elements may have used any of our builds. Put on one zero, their energies agreed within 0.13 meV per atom in nine of ten, but about one magnetic run in fifty ended in another state."}}, "run_times": {"relaxation_and_ground_state": ["The learned potential PET-MAD, first guess at the structure, which DFT may not use (7 atoms): 10 s on 4 vCPUs (AMD EPYC).", "r²SCAN+rVV10 single point, 2 runs (7 atoms): 6 s (75 k-points, spin-polarised) and 8 s (243 k-points) on 4 vCPUs (Intel Xeon).", "r²SCAN+rVV10 relaxation (7 atoms, 75 k-points, 5 steps): 6 s on 4 vCPUs (Intel Xeon).", "r²SCAN+rVV10 single point with band energies, 2 runs (7 atoms, 75 k-points): 7 s (bands at 15 k-points) and 11 s (bands at 56 k-points) on 4 vCPUs (Intel Xeon).", "Together these used 3.2 vCPU-minutes."]}}